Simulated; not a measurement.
{"formula": "MnAuTe2", "space_group": "P2_1/m", "property": "orbital make-up of the electronic states", "method": {"name": "r²SCAN+rVV10, with Löwdin's projections of the states", "program": "our DFT code", "known_error": "In our tests on 61 crystals, our DFT code and VASP agreed within 0.05 eV on a centre and 1 point on a share nine times in ten, but another choice of orbitals often changes a share by 10 to 60% of itself, and typically moves a centre by 0.1 eV, or by 0.3 for an early metal's d and 0.7 for a metal's p."}, "notes": ["Our DFT code projects the states on free atoms' orbitals, made orthogonal by Löwdin's method, and our own script averages over energy, so counts and shares are approximate.", "A shell's centre is the mean energy of the middle 80% of its filled states, over all its element's atoms, and its marks are the means around their 10% and 90% points. Its count includes its share of the bonds, so a formally empty shell has one too.", "Energies are from the Fermi level, and states are counted down to −12 eV, or −17 for Te 5s and Te 5p. A shell may have gaps between its marks, so its centre is a mean and needn't be a level. Weight in a distant band can pull a mark far out, and the centre too.", "Densities of states are of both spins, and are converged to about 5%, except beside narrow peaks and in dips. Those at the Fermi level are averaged over about 0.1 eV, so beside a steep edge they take in its tail.", "The rest of the states lies in shells that aren't named, such as most elements' outer s, or in no orbital, as between the atoms. Most metals' empty p shells aren't projected on, so their neighbours' counts and shares take in part of that weight.", "These states are calculated without spin–orbit coupling, which would split Au 5d and Te 5p.", "The remaining notes are on the crystal's structure and ground state.", "r²SCAN+rVV10 can give a metal moments that are too large, or that the real one lacks, and can choose the wrong order."], "structure": {"cell": {"a": 6.873, "b": 4.008, "c": 8.56, "beta": 108.59}, "sites": [["Mn", "2e", 0.2441, 0.25, 0.0096], ["Au", "2e", 0.8334, 0.25, 0.495], ["Te", "2e", 0.6628, 0.25, 0.1779], ["Te", "2e", 0.8467, 0.25, 0.8019]], "relaxed_in": "r²SCAN+rVV10", "starting_structure": "a calculated one from the Alexandria database"}, "values": {"filled_shells": {"Mn 3d": {"electrons_per_atom": 5.4, "centre_eV": -3.43, "lower_mark_eV": -4.6, "upper_mark_eV": -1.6}, "Au 5d": {"electrons_per_atom": 9.7, "centre_eV": -3.63, "lower_mark_eV": -5.0, "upper_mark_eV": -2.2}, "Te 5s": {"electrons_per_atom": 1.9, "centre_eV": -11.56, "lower_mark_eV": -12.3, "upper_mark_eV": -8.2}, "Te 5p": {"electrons_per_atom": 4.5, "centre_eV": -3.07, "lower_mark_eV": -5.5, "upper_mark_eV": -0.8}}, "states_at_the_fermi_level_per_eV_per_atom": 0.31, "mean_states_per_eV_per_atom_in_ranges_from_the_fermi_level": {"−1.5 to 0 eV": 0.45, "−0.3 to 0 eV": 0.36, "0 to 0.3 eV": 0.24, "0 to 1.5 eV": 0.36}, "shares_at_the_fermi_level_percent": {"Te 5p": 68, "Mn 3d": 17, "Au 5d": 5, "Te 5s": 2, "the rest": 8}, "states_at_the_fermi_level_per_eV_per_atom_of_its_element": {"Mn 3d": 0.2, "Au 5d": 0.066, "Te 5s": 0.015, "Te 5p": 0.42}}, "ground_state": {"method": "r²SCAN+rVV10", "program": "our DFT code", "energy_above_hull_meV_per_atom": 108, "magnetic_order": "antiferromagnetic"}, "notes_on_the_results": {"notes": ["Within 1.5 eV of the Fermi level the density of states, per eV and atom and averaged over about 0.1 eV, is highest (0.89) at the lower end of that range. Within 1.5 eV of the Fermi level it is lowest (0.17) at +0.40 eV."]}, "run_times": {"this_property": ["Our DFT code, r²SCAN+rVV10 single point with density of states (16 atoms, 135 k-points, 640-point k-mesh for the density of states, spin-polarised): 7.3 min on 16 vCPUs (Intel Xeon)."]}}